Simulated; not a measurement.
{"formula": "Y2Mn2C3", "space_group": "C2/m", "property": "orbital make-up of the electronic states", "method": {"name": "r²SCAN, with Löwdin's projections of the states", "program": "our DFT code", "known_error": "In our tests on 61 crystals, our DFT code and VASP agreed within 0.05 eV on a centre and 1 point on a share nine times in ten, but another choice of orbitals often changes a share by 10 to 60% of itself, and typically moves a centre by 0.1 eV, or by 0.3 for an early metal's d and 0.7 for a metal's p."}, "notes": ["Our DFT code projects the states on free atoms' orbitals, made orthogonal by Löwdin's method, and our own script averages over energy, so counts and shares are approximate.", "A shell's centre is the mean energy of the middle 80% of its filled states, over all its element's atoms, and its marks are the means around their 10% and 90% points. Its count includes its share of the bonds, so a formally empty shell has one too.", "Energies are from the Fermi level, and states are counted down to −12 eV, or −17 for Y 4d and C 2p. A shell may have gaps between its marks, so its centre is a mean and needn't be a level. Weight in a distant band can pull a mark far out, and the centre too.", "Densities of states are of both spins, and are converged to about 5%, except beside narrow peaks and in dips. Those at the Fermi level are averaged over about 0.1 eV, so beside a steep edge they take in its tail.", "The rest of the states lies in shells that aren't named, such as most elements' outer s, or in no orbital, as between the atoms. Most metals' empty p shells aren't projected on, so their neighbours' counts and shares take in part of that weight.", "The d shell of Y is wide enough to take in part of the neighbours' states, so its weight in the filled states and at the Fermi level can be too high.", "The remaining notes are on the crystal's structure and ground state.", "r²SCAN can give a metal moments that are too large, or that the real one lacks, and can choose the wrong order."], "structure": {"cell": {"a": 10.329, "b": 3.363, "c": 6.19, "beta": 123.27}, "sites": [["Y", "4i", 0.4265, 0, 0.6664], ["Mn", "4i", 0.1995, 0, 0.0826], ["C", "2a", 0, 0, 0], ["C", "4i", 0.1922, 0, 0.7433]], "relaxed_in": "r²SCAN", "starting_structure": "a calculated one from the Open Quantum Materials Database"}, "values": {"filled_shells": {"Y 4d": {"electrons_per_atom": 2.0, "centre_eV": null, "lower_mark_eV": null, "upper_mark_eV": -0.6}, "Mn 3d": {"electrons_per_atom": 5.7, "centre_eV": -2.8, "lower_mark_eV": -5.6, "upper_mark_eV": -0.6}, "C 2p": {"electrons_per_atom": 3.3, "centre_eV": -3.67, "lower_mark_eV": -5.2, "upper_mark_eV": -1.6}}, "states_at_the_fermi_level_per_eV_per_atom": 0.33, "mean_states_per_eV_per_atom_in_ranges_from_the_fermi_level": {"−1.5 to 0 eV": 0.53, "−0.3 to 0 eV": 0.39, "0 to 0.3 eV": 0.33, "0 to 1.5 eV": 0.53}, "shares_at_the_fermi_level_percent": {"Mn 3d": 53, "Y 4d": 23, "C 2p": 19, "the rest": 6}, "states_at_the_fermi_level_per_eV_per_atom_of_its_element": {"Y 4d": 0.27, "Mn 3d": 0.61, "C 2p": 0.14}}, "ground_state": {"method": "r²SCAN", "program": "our DFT code", "energy_above_hull_meV_per_atom": 59, "magnetic_order": "antiferromagnetic"}, "notes_on_the_results": {"notes": ["Part of Y 4d lies far down, among the s bands, which pull its lower mark down to −10.2 eV, and can pull its centre too, which comes out at −3.48 eV, so neither is given as a value.", "Within 1.5 eV of the Fermi level the density of states, per eV and atom and averaged over about 0.1 eV, is highest (0.83) at +1.15 eV. Within 1.5 eV of the Fermi level it is lowest (0.31) at +0.10 eV.", "The remaining notes are on the crystal's structure and ground state.", "Another structure of this formula, one built by analogy with a form of Y₂Cr₂C₃, in space group C2/m too but with its atoms arranged differently, lies 31 meV per atom below the crystal."]}, "run_times": {"this_property": ["Our DFT code, r²SCAN single point with density of states (7 atoms, 12×12×12 k-mesh, 22×22×22 k-mesh for the density of states, spin-polarised): 4.8 min on 16 vCPUs (Intel Xeon)."]}}